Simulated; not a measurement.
{"formula": "AgCdAlTe3", "space_group": "Cm", "property": "Raman spectrum", "method": {"name": "harmonic modes at Γ, from force constants by displacements in r²SCAN+rVV10, and Born charges and Raman tensors by perturbation theory in r²SCAN, with Placzek's formula for a powder's areas at 532 nm and 300 K, off resonance", "program": "The DFT code, with our own scripts for the modes, their symmetries and their areas", "known_error": "In our tests on 40 insulators, half of 110 measured Raman lines were met within 1.4%, and nine in ten within 7%; the line of largest area was the one that is measured strongest in 8 of 10 crystals (whose spectra we took from memory), and no efficiency was set against a measured one."}, "notes": ["Strongest means of largest area. Widths aren't calculated, and a narrow line may stand taller.", "Only a few kinds of bond are examined in naming a mode's motion, so it may also stretch others.", "The values leave out spin–orbit coupling.", "The remaining notes are on the crystal's structure and ground state.", "r²SCAN+rVV10 puts Cu's and Ag's filled d levels too high, so such a compound's gap is typically 0.6 to 1.1 eV too narrow, and can close."], "caution": "Some of these results are doubtful; see the notes after them.", "values": {"lines_allowed_by_symmetry": 15, "strongest_line_cm-1": 122, "strongest_line_percent_of_area": 28, "strongest_line_efficiency_1e-9_per_cm_per_sr": 1300, "total_efficiency_1e-9_per_cm_per_sr": 4500, "lines": [{"frequency_cm-1": 27, "symmetry": "A″", "area_percent_of_strongest": null, "kinetic_energy_and_motion": "Te 43%, Ag 34%, Cd 22%"}, {"frequency_cm-1": 52, "symmetry": "A′", "area_percent_of_strongest": "<1", "kinetic_energy_and_motion": "Ag 41%, Te 33%, Cd 24%"}, {"frequency_cm-1": 53, "symmetry": "A″", "area_percent_of_strongest": 17, "kinetic_energy_and_motion": "Te 67%, Cd 16%"}, {"frequency_cm-1": 61, "symmetry": "A′", "area_percent_of_strongest": 7, "kinetic_energy_and_motion": "Te 41%, Ag 29%, Cd 26%"}, {"frequency_cm-1": 106, "symmetry": "A′", "area_percent_of_strongest": 66, "kinetic_energy_and_motion": "Te 60%, Ag 22%, Cd 17%"}, {"frequency_cm-1": 116, "symmetry": "A′", "area_percent_of_strongest": 21, "kinetic_energy_and_motion": "Te 39%, Ag 37%, Cd 21%"}, {"frequency_cm-1": 122, "symmetry": "A′", "area_percent_of_strongest": 100, "kinetic_energy_and_motion": "Te 68%, Ag 26%"}, {"frequency_cm-1": 138, "symmetry": "A″", "area_percent_of_strongest": 27, "kinetic_energy_and_motion": "Te 55%, Ag 43%"}, {"frequency_cm-1": 141, "symmetry": "A′", "area_percent_of_strongest": 53, "kinetic_energy_and_motion": "Te 97%"}, {"frequency_cm-1": 146, "symmetry": "A″", "area_percent_of_strongest": 8, "kinetic_energy_and_motion": "Te 57%, Cd 42%"}, {"frequency_cm-1": 147, "symmetry": "A′", "area_percent_of_strongest": 18, "kinetic_energy_and_motion": "Te 63%, Cd 30%"}, {"frequency_cm-1": 157, "symmetry": "A′", "area_percent_of_strongest": 10, "kinetic_energy_and_motion": "Te 56%, Cd 41%"}, {"frequency_cm-1": 242, "symmetry": "A″", "area_percent_of_strongest": 5, "kinetic_energy_and_motion": "Al 83%, Te 17%; stretches Al–Te"}, {"frequency_cm-1": 309, "symmetry": "A′", "area_percent_of_strongest": 11, "kinetic_energy_and_motion": "Al 89%; stretches Al–Te"}, {"frequency_cm-1": 332, "symmetry": "A′", "area_percent_of_strongest": 15, "kinetic_energy_and_motion": "Al 88%; stretches Al–Te"}], "optical_modes_by_where_symmetry_allows_them": {"Raman and infrared": "10A′ + 5A″"}, "mean_electronic_permittivity": 7.7}, "structure": {"cell": {"a": 14.828, "b": 4.427, "c": 6.434, "beta": 115.74}, "sites": [["Ag", "2a", 0, 0, 0], ["Cd", "2a", 0.3283, 0, 0.3257], ["Al", "2a", 0.6595, 0, 0.6421], ["Te", "2a", 0.1602, 0, 0.8833], ["Te", "2a", 0.5014, 0, 0.2558], ["Te", "2a", 0.8242, 0, 0.5899]], "relaxed_in": "r²SCAN+rVV10", "starting_structure": "a calculated one, made by putting other elements into a structure from the Materials Project or the Crystallography Open Database and relaxing it with the learned potential PET-OMat"}, "ground_state": {"method": "r²SCAN+rVV10", "program": "dft", "energy_above_hull_meV_per_atom": 20, "magnetic_order": "none"}, "notes_on_the_results": {"notes": ["Its lines under 50 cm⁻¹ aren't counted among the strongest, in the shares or in the efficiencies. They lie close to the laser's own line, and their areas go nearly as the inverse square of an unsure frequency. As calculated, and in percent of the strongest line above 50 cm⁻¹, the area is 7 at 27 cm⁻¹.", "The line at 106 cm⁻¹ is 66% as strong as the strongest, so the calculation's error could make them change places.", "In the vibration at 122 cm⁻¹, with the largest move of an atom taken as 0.1 Å, the first-order changes of length include −0.02 to +0.17 Å for Ag–Te (2.75 to 2.79 Å long, and changing most at 2.79) and −0.08 to −0.01 Å for Cd–Te (2.79 to 2.86 Å long, and changing most at 2.79).", "For the three strongest lines above 50 cm⁻¹, the sites with at least 15% of the kinetic energy are: Te3 (51%) and Ag (26%) in the A′ line at 122 cm⁻¹; Te2 (28%), Te1 (24%), Ag (22%) and Cd (17%) in the A′ line at 106 cm⁻¹; Te1 (44%), Te3 (32%) and Te2 (21%) in the A′ line at 141 cm⁻¹. An element's sites are numbered in the structure's order.", "With a least direct gap of only 0.94 eV in r²SCAN+rVV10, the Raman strengths are rough, and in our test a gap of 1.2 eV gave ZnO the wrong strongest line. They grow fast as a gap narrows, so any error in the gap shows in them, and a laser of 2.33 eV that is near the real gap, or above it, gives other strengths, by resonance.", "Polar modes are given at their transverse frequencies, with only the Raman area that is scattered within about 15 cm⁻¹ of those. Their longitudinal and oblique waves scatter at other frequencies, up to 346 cm⁻¹, and are left out of the lines, the total and the shares.", "A separate calculation of its harmonic spectrum, by frozen waves, found no imaginary mode at its own wavevectors."]}, "run_times": {"this_property": ["r²SCAN+rVV10 finite-difference Γ-point phonons with their ground state (6 atoms, 135 k-points): 86 s on 16 vCPUs (AMD EPYC).", "r²SCAN DFPT permittivity and Born charges with their ground state (6 atoms, 135 k-points, further k-points of its own for the field's response): 39 s on 16 vCPUs (AMD EPYC).", "r²SCAN DFPT Raman tensors and χ⁽²⁾ with their ground state (6 atoms, 100 k-points, 567-point k-mesh for the density and further k-points of its own for the field's response): 8.7 min on 16 vCPUs (AMD EPYC).", "Together these used 2.9 vCPU-hours."]}}